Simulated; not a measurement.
{"film": "TiSi", "face": "TiSi(210)", "precursor": "TiCpCl3", "co_reactants": ["SiCl4", "H2"], "abbreviations": {"CpH": "cyclopentadiene, C5H6", "Cp": "cyclopentadienyl, C5H5"}, "about": "A calculated cycle of thermal atomic layer deposition (ALD), in growth on one face of the film itself, so it says nothing of nucleation on another material. Its values are calculated, and use a measurement only where they say so. The precursor and the process may never have been tried, and volatility wasn't calculated. * marks an adsorbed species, (g) a gas and (s) a solid. Formulas show which atoms are joined, and no multiple bonds.", "caveat": "In rev-vdW-DF2's tests of this slab with Cl, CO and an adatom, a finer k-mesh than the energies' moved an energy of adsorption by up to 0.005 eV (0.3%), a wider cell (where the site was the same) by 0.006 eV (0.4%), and more held layers by 0.03 eV (1.6%), where the percentages are of those energies' mean size.", "series": ["Thermal ALD on TiSi(210) with SiCl4 and then H2, in which the metal's precursor changes", "Thermal ALD on TiSi(210) from TiCpCl3, in which the co-reactant changes", "Thermal ALD from TiCpCl3 and SiCl4 and then H2, in which the film or its face changes"], "conditions": "TiCpCl3 at 10 Pa for 2 s, then SiCl4 at 100 Pa for 10 s, then H2 at 100 Pa for 10 s, each followed by 5 s in vacuum.", "method": {"slab": "The slab was cut from the crystal at rev-vdW-DF2's lattice (a = 6.520, b = 3.632, c = 4.994 Å), and is 8.2 Å thick, with its lowest 56% of atoms held and Si outermost. In rev-vdW-DF2 it had the lowest surface energy of 38 endings of 9 low-index faces that aren't polar, each in its smallest cell, at chemical potentials midway between those of the film's equilibria with its two neighbouring solids.", "dft": "Plane-wave PAW DFT in our DFT code. Each adsorbed fragment and each step was calculated alone on a slab about 11 to 14 Å wide. Learned potentials proposed poses and paths, and rev-vdW-DF2 gave the structures and the adsorbates' harmonic vibrations. r²SCAN+rVV10, optB88-vdW and RPBE are single points on those. optB88-vdW is close kin to rev-vdW-DF2, so their agreement shows little. RPBE has no dispersion, and can leave a molecule unbound on those structures, which acts as a false barrier to its landing, so its kinetics means little for bulky precursors.", "network": "The steps were listed by rule: the loss of each ligand, the scissions of small fragments, chosen transfers of H and of ligands, and the ways to volatile products. A step outside that list may be faster. A metal complex or silane that any of our cycles doses is taken only in the pose in which it lands, even where a step makes it on the face. Some have a form that is lower by 0.2 to about 2 eV, so such a step can be far too slow. A larger ligand breaks down only by the one or two routes that a rough search with the learned potential PET-MAD found easiest, and takes H in one order. That choice matters: for one Ru precursor, adding other cycles' carbon fragments cut the growth 7 to 600 times, and the precursor's own deposition thousands of times.", "rates": "Harmonic transition-state theory, on the adsorbates' own modes less a saddle's lowest, with those under 50 cm⁻¹ raised to that, and ideal gases with their full entropy. There's no tunnelling, and equivalent paths count once. Diffusion and a molecule's landing in its adsorbed state are assumed to have no barrier. An atom joins or leaves a solid, with no barrier, as a bare adatom. On a flat face a lone one usually lies well above the solid, so the last ligand may leave more easily at a real step or island. A metal atom can also do so with one of the face's O, as at a kink, and in a further run with one halogen. Either can give etching, which may or may not be real. Where DFT's layers of a compound film's own elements, or of Al or Zn, gather into islands, atoms also pass straight between those and the solids, which can speed etching as well as growth, though a step's values are a lone adatom's. Other atoms first have to leave theirs.", "simulation": "Our own mean-field rate equations, with 15 sites a nm² and nothing fitted to measurements, ran from the clean face for up to 100 cycles. Residues can go on building up for thousands, so even a growth that isn't marked as still changing may later fall, or stop. By-products never return, one with a metal, Si or B but no C or H leaves no faster than its vapour pressure in that functional allows (where it isn't also a reactant, and the calculated solids and 100 Pa of O2 can make it up; RPBE's is often many powers of ten above the others', and can give false etching), and the face keeps its structure. In a cycle, residues stay on top and block the face, and a solid that their chemical potentials favour is only noted. The precursor was also run by itself, on the steps that all its cycles on this face share, and once more with its metal's carbides, nitrides, oxides and phosphides free to grow and one atomic layer of the film within reach. Any carbon of its own can also become graphite, with no barrier, in a third such run, and in no other. In those three its own O, and its N except on a nitride, are crowded as its other fragments are. No other solid has a surface of its own, so the model can miss the growth of an oxide that ends a real window. The cycles ended sooner only where they repeated exactly, or were very slow to integrate. Any others are marked as still changing if their deposit varied by over 5% plus 0.005 atoms a nm² in the last 30, unless they swing. A swing's mean can depend on the time steps. The metal and each calculated compound of the film's two elements can grow, with no barrier to nucleation or to mixing, though a bare metal atom reaches a compound only through its pure solid, and one atomic layer of the earlier film can react in each cycle, or in the whole of a reactant's run by itself. Many windows rest on that depth. Si or B that nothing takes up stays adsorbed, so its dose limits itself by assumption. Bare foreign adatoms that are under 1e-20 a site name no solid, unless the face also holds islands of them, or bare carbon chains.", "crowding": "A fragment's binding weakens as in DFT's layers of it, or of one with the same two or more atoms other than H, and steeply beyond the densest, which a small cell can make too sharp for a large ligand. Any other, and NH3, is raised by the layer's spreading pressure times its van der Waals footprint, and if it's volatile by at most its binding. Any attraction in DFT's layers is left out, unless single atoms gather into islands. A gas with a calculated vapour pressure counts as volatile above 1e-4 Pa, a sharp switch that can itself start or stop the growth. Only this cycle's own layers lend their curves, so another cycle on this face may crowd the same fragment differently. A molecule that may lie on top of the layer takes almost no room, so one that evaporates slowly can pile up past a layer. A metal complex's saddle is raised as its reactants are, and any other by the mean of its two sides. There are no hydrogen bonds between unlike species, so NH3 and H2O are hindered too much. In 5678 of our rev-vdW-DF2 calculations of a fragment or a saddle in a layer of another, made after this rule was chosen, the mean rise was 0.52 eV, and 0.80 eV by this rule, whose mean error was 0.50 eV (77% of the rises' mean size). 40% of those layers were of O, CO, Cl or F, and 75% on pure metals. A full layer can jam, since a step's products need their whole size in it, which can give a false lack of growth. Growth can be very sensitive to those sizes: making one residue 7% smaller cut one cycle's a hundredfold, and giving fragments that differ only in H their own sizes, in place of one, moved some onsets by over 200 K, in several functionals alike. The model also assumes that H crowds only H, that bare metal atoms crowd only each other, that a co-reactant's own O, N, halogen, Si, B, Al or Zn species crowd only each other (but for O beside a halide or oxide precursor), and that all the rest crowd each other. In DFT's layers those groups do crowd each other. The assumption stands in for a real layer's defects and for reactions on top of it, so the groups' amounts can add up to more than a real face holds. One further run has a single group. Where a layer was calculated in two cells, and its lone fragment binds more strongly in the wider one than in the narrower, that gain is left out, as is any smaller repulsion."}, "checks_against_measurements": ["This model missed our pass mark against published processes (70% of each outcome right, and temperatures within 50 K, better than guessing their median and 75% in order). So did an earlier version, whose cases guided its changes. It ran at its own doses, on flat faces, and is fitted to no case, but wasn't built blind to any. Growth counted, self-limited or not, at any temperature that the paper tried, unless one foreign solid stayed favoured. The figures are rev-vdW-DF2's. Its new cases are too few for a pass. Of 6 processes that grew the metal, it grew it in 3, but all of those are just old cases with one more dose. In 6 that grew an oxide or a nitride, it grew no metal, but nothing else either. For 7 precursors, its temperatures of decomposition were a mean 219 K from the published ones (42% of the absolute temperature; +162 K with its sign), or 120 K (23%; +40 K) if their carbon can become graphite, against 85 K for guessing their median. Many of the published ones are only upper bounds, and one is disputed. On the old cases, which are no test of the changes, it grew the metal in 19 of the 24 that did (RPBE in 4, and rev-vdW-DF2 in 2 if every adsorbate crowds every other), and wrongly in 3 of the 11 that didn't. It was off by 78 K (16%; +58 K) in 18 lowest reported temperatures of growth, against 47 K for guessing, and by 267 K (50%; +255 K) in 8 of decomposition, or 126 K (24%; +37 K) with graphite, against 86 K. Temperatures outside 50 to 650 °C count as those ends, and without graphite 9 of the 15 precursors didn't decompose below 650 °C. Most of the processes that grew the metal burn the ligands of Ru, Rh or Ir, and none confirms the model's growth from a chloride, or of a silicide or an aluminide.", "The model also missed our pass mark on published processes for Co, Cu, Ni, Pt, W and four nitrides, with no silicide or aluminide among them. They were listed beforehand, but the model was then changed after runs on closely related cycles, and a few weren't calculated. In rev-vdW-DF2 it grew the metal in 13 of 15 that did (7 if every adsorbate crowds every other, and 4 in RPBE), though two of those were only a Cu precursor's own decomposition. The count stayed at 13 until more of nitrogen's steps were added, which made it 14, but that came after these results had been seen, so the gain is no test. It grew the metal in just 2 of 12 more that had been set aside as poorer tests. It grew a conducting nitride in 2 of 10 that did, and only from 450 °C. Of 28 that gave an oxide, another nitride or nothing, it wrongly grew the conductor in 11 (4 with that crowding), and nothing in 14. With O₂ or O₃ as the only co-reactant, all 12 processes of Co, Cu, Ni and W really gave oxides, but it gave the metal in 7. It was off by a mean 122 K (23% of the absolute temperature; +89 K with its sign) in 11 lowest reported temperatures of growth, most of all on the nitrides, against 79 K for guessing their median. In 11 temperatures of decomposition, many only bounds and none on Cu or Ni, it was off by 264 K (51%; +264 K), or 135 K (26%; +84 K) with graphite, against 66 K. Those figures count as 650 °C the 2 that didn't grow below that, and the 7 that didn't decompose (1 with graphite).", "Against the tabulated enthalpies of 26 whole reactions of 12 precursors (halides, carbonyls and RuO₄), for each molecule of precursor, the mean absolute error was 1.57 eV (47% of the mean size) in rev-vdW-DF2, 1.59 (47%) in r²SCAN+rVV10, 1.94 (57%) in optB88-vdW and 1.76 (52%) in RPBE. Every one was too far uphill in every method, so the methods' spread doesn't show this error. VASP repeated three of them in all but RPBE, and was a further 0.05 to 0.36 eV uphill (2% to 13% of the error). In rev-vdW-DF2, 93 differences between them of over 0.3 eV (5.1 on average) were 15% off, and 95% had the right sign. So rev-vdW-DF2 missed our pass mark (0.5 eV and 15%). For 3 that burn two precursors' ligands, the mean absolute error was 5.53 eV (8.9% of the mean size) in rev-vdW-DF2, 4.46 (7.1%) in r²SCAN+rVV10, 5.67 (9.1%) in optB88-vdW and 4.88 (7.8%) in RPBE. So rev-vdW-DF2 missed our pass mark (the same).", "Against 15 barriers of small molecules on Ru, Rh, Ir and NiAl, derived from measurements (three are those of functionals that match molecular beams, one of them RPBE), the mean absolute error was 0.41 eV (46% of the mean size) in rev-vdW-DF2, 0.50 (55%) in r²SCAN+rVV10, 0.35 (39%) in optB88-vdW and 0.16 (18%) in RPBE. On average rev-vdW-DF2 put the 7 from the gas 0.56 eV (77%) too low, the 5 splittings on the surface 0.29 eV (31%) too low and the 3 recombinations 0.28 eV (22%) too high. In rev-vdW-DF2, 29 differences between them of over 0.2 eV (0.87 on average) were 58% off, and 86% had the right sign. So rev-vdW-DF2 missed our pass mark (0.2 eV and 25%, with differences under 50% off and 85% right in sign). RPBE met it. Trends between faces are barely tested. No measured case had a halogen, a precursor or a large ligand, or was on Mo or a silicide.", "Against 9 binding energies of H, O and small molecules on Ru, Rh and Ir, derived from measurements, the mean absolute error was 0.33 eV (29% of the mean size) in rev-vdW-DF2, 0.49 (43%) in r²SCAN+rVV10, 0.33 (29%) in optB88-vdW and 0.29 (25%) in RPBE. In rev-vdW-DF2, all of them were too strong. RPBE's error is mostly that of NH₃ and two alkanes, which it binds too weakly or not at all. In rev-vdW-DF2, 7 differences between them of over 0.2 eV (0.61 on average) were 25% off, and 100% had the right sign. So rev-vdW-DF2 missed our pass mark (0.2 eV and 25%, with differences under 50% off and 85% right in sign). Trends between faces are barely tested. No measured case had a halogen, a precursor or a large ligand, or was on Mo or a compound."], "this_network": {"fragments": 77, "steps": {"with a saddle": 103, "with no saddle on their lowest proposed path": 2, "with an estimated top": 4, "dropped, since a fragment of theirs falls apart by itself": 1}, "layers": 14}, "how_steps_are_given": "Each functional's list is the reaction energy and the barrier (electronic, in eV), and log10 of the rate constant per second at 200, 300 and 400 °C. All are for the bare face, and count from reactants that lie apart, so crowding changes them. A rate is the constant times each reactant's coverage, and a landing's is for one site at its dose's pressure. The bonds and the prefactor are rev-vdW-DF2's, and the prefactor goes with the electronic barrier at 300 °C. The lists of fastest steps rank only scissions, chosen transfers and desorption, and not additions or most other reverse steps, which may be faster.", "cycle": {"simulation": "rev-vdW-DF2's at 400 °C", "outcome": "no growth of TiSi, with solid TiC favoured", "route": "A closed route for one unit of film, which doesn't run at any useful rate. It's pieced together from the commonest steps in any of that simulation's cycles, with a preference for taking up a co-reactant and for ordinary by-products.", "net": {"reaction": "TiCpCl3(g) + SiCl4(g) + 4 H2(g) → TiSi(s) + CpH(g) + 7 HCl(g)", "electronic energy, and free energy at 200, 300 and 400 °C with each gas at 1 bar, in eV": {"rev-vdW-DF2": [6.26, 4.74, 4.42, 4.1], "r²SCAN+rVV10": [6.69, 5.17, 4.85, 4.53], "optB88-vdW": [6.74, 5.23, 4.9, 4.59], "RPBE": [5.67, 4.15, 3.83, 3.51]}, "agreement": "The functionals agree on the sign at 300 °C, where they differ by up to 1.07 eV, or 24% of its mean size.", "by_other_methods": {"about": "Enthalpy at 298 K, partly from measurement. The gases and the solid's free atoms are in each method, in Gaussians, with rev-vdW-DF2's vibrations. The atoms condense by their elements' measured enthalpies of sublimation (CRC Handbook, 2000), and a compound forms from its elements in rev-vdW-DF2. It has no spin–orbit coupling, whose lowering of a heavy atom would put deposition further downhill. No rate or simulation uses it. Against the tabulated enthalpies of 12 reductions of gaseous halides and oxides by H₂, the mean absolute error was 0.46 eV (20% of the mean size) in ωB97M-V, 0.55 (23%) in ωB97M(2) and 0.35 (15%) in CCSD(T). So ωB97M-V missed our pass mark (0.5 eV and 15%). On the 26 reactions by which the slabs' methods were checked, the mean absolute error was 0.72 eV (21% of the mean size) in ωB97M-V, 0.85 (25%) in ωB97M(2) and 0.32 (9.4%) in CCSD(T). On the 3 that burn ligands, the mean absolute error was 1.68 eV (2.7% of the mean size) in ωB97M-V, 1.68 (2.7%) in ωB97M(2) and 0.32 (2.1%) in CCSD(T) (on the 1 that gave a value). No scored case had Rh or Ir.", "enthalpy_at_25_°C_eV": {"CCSD(T)": 5.89, "ωB97M-V": 5.43, "ωB97M(2)": 5.88}}}, "doses": [{"dose": "TiCpCl3", "sum": "TiCpCl3(g) + Si* → TiSi(s) + 2/3 CHCHCHC* + 3 HCl(g) + 7/6 C2*", "steps": [{"step": "TiCpCl3(g) → TiCpCl3*", "rev-vdW-DF2": [-2.08, 0.0, 3.7, 3.7, 3.7], "r²SCAN+rVV10": [-2.08, 0.0, 3.7, 3.7, 3.7], "optB88-vdW": [-2.16, 0.0, 3.7, 3.7, 3.7], "RPBE": [-0.28, 0.0, 0.7, 0.4, 0.2]}, {"step": "TiCpCl3* → TiCpCl2* + Cl*", "rev-vdW-DF2": [-0.51, 0.13, 11.4, 11.6, 11.8], "r²SCAN+rVV10": [-0.51, 0.12, 11.5, 11.7, 11.8], "optB88-vdW": [-0.45, 0.12, 11.5, 11.7, 11.9], "RPBE": [-0.53, 0.03, 12.5, 12.5, 12.5], "bonds_at_the_saddle": "Ti–Cl 3.17 Å", "log10_prefactor": 12.7}, {"step": "TiCpCl2* → TiCpCl* + Cl*", "rev-vdW-DF2": [0.29, 0.46, 8.0, 8.9, 9.5], "r²SCAN+rVV10": [0.32, 0.43, 8.4, 9.2, 9.8], "optB88-vdW": [0.28, 0.46, 8.1, 8.9, 9.5], "RPBE": [0.08, 0.37, 9.1, 9.7, 10.2], "bonds_at_the_saddle": "Ti–Cl 3.73 Å", "log10_prefactor": 13.0}, {"step": "TiCpCl* → Ti(Cp)* + Cl*", "rev-vdW-DF2": [0.98, 1.02, 3.0, 4.9, 6.2], "r²SCAN+rVV10": [0.9, 0.9, 4.2, 6.0, 7.1], "optB88-vdW": [0.95, 0.95, 3.8, 5.6, 6.8], "RPBE": [0.79, 0.79, 5.5, 7.0, 8.1], "bonds_at_the_saddle": "Ti–Cl 3.59 Å", "log10_prefactor": 13.8}, {"step": "Ti(Cp)* → Ti(cyclo[CCHCHCHCH])* + H*", "rev-vdW-DF2": [0.2, 1.0, 3.3, 4.9, 6.0], "r²SCAN+rVV10": [0.4, 1.09, 2.4, 4.1, 5.4], "optB88-vdW": [0.31, 1.05, 2.7, 4.4, 5.6], "RPBE": [0.62, 1.11, 2.1, 3.9, 5.2], "bonds_at_the_saddle": "C–H 1.68 Å", "log10_prefactor": 13.7}, {"step": "Ti(cyclo[CCHCHCHCH])* → Ti* + cyclo[CCHCHCHCH]*", "rev-vdW-DF2": [1.26, 1.66, -5.1, -2.0, 0.2], "r²SCAN+rVV10": [1.23, 1.6, -4.5, -1.5, 0.6], "optB88-vdW": [1.22, 1.61, -4.6, -1.6, 0.5], "RPBE": [1.35, 1.77, -6.2, -2.9, -0.6], "bonds_at_the_saddle": "Ti–C 2.85 Å", "log10_prefactor": 12.6}, {"step": "cyclo[CCHCHCHCH]* → CHCHCHCHC*", "rev-vdW-DF2": [0.34, 1.72, -4.0, -0.9, 1.2], "r²SCAN+rVV10": [0.31, 1.78, -4.6, -1.4, 0.8], "optB88-vdW": [0.35, 1.73, -4.1, -1.0, 1.2], "RPBE": [0.53, 1.82, -5.0, -1.8, 0.5], "bonds_at_the_saddle": "C–C 2.02 Å", "log10_prefactor": 14.2}, {"step": "CHCHCHCHC* → CHCHCHC* + CH*", "rev-vdW-DF2": [0.0, 1.21, 1.0, 3.2, 4.7], "r²SCAN+rVV10": [-0.05, 1.23, 0.8, 3.0, 4.5], "optB88-vdW": [0.01, 1.23, 0.8, 2.9, 4.5], "RPBE": [0.06, 1.28, 0.2, 2.5, 4.1], "bonds_at_the_saddle": "C–C 2.21 Å", "log10_prefactor": 13.8}, {"step": "CHCHCHC* → CHCHC* + CH*", "times": "1/3", "rev-vdW-DF2": [0.58, 1.67, -3.8, -0.8, 1.3], "r²SCAN+rVV10": [0.54, 1.78, -5.0, -1.8, 0.5], "optB88-vdW": [0.54, 1.62, -3.3, -0.4, 1.7], "RPBE": [0.61, 1.73, -4.4, -1.3, 0.9], "bonds_at_the_saddle": "C–C 2.14 Å", "log10_prefactor": 13.9}, {"step": "CHCHC* → CHC* + CH*", "times": "1/3", "rev-vdW-DF2": [0.64, 1.4, -0.9, 1.6, 3.3], "r²SCAN+rVV10": [0.58, 1.43, -1.3, 1.3, 3.1], "optB88-vdW": [0.61, 1.38, -0.8, 1.7, 3.4], "RPBE": [0.66, 1.38, -0.8, 1.7, 3.4], "bonds_at_the_saddle": "C–C 2.10 Å", "log10_prefactor": 13.9}, {"step": "Ti* → Ti(s)", "reaction_energy_eV": {"rev-vdW-DF2": -1.12, "r²SCAN+rVV10": -0.99, "optB88-vdW": -1.12, "RPBE": -1.08}}, {"step": "Ti(s) + Si* → TiSi(s)", "reaction_energy_eV": {"rev-vdW-DF2": -1.76, "r²SCAN+rVV10": -1.96, "optB88-vdW": -1.72, "RPBE": -1.75}}, {"step": "CHC* → C2* + H*", "times": "2", "rev-vdW-DF2": [0.46, 1.13, 2.4, 4.3, 5.6], "r²SCAN+rVV10": [0.48, 1.2, 1.7, 3.7, 5.1], "optB88-vdW": [0.48, 1.19, 1.8, 3.8, 5.2], "RPBE": [0.57, 1.21, 1.5, 3.5, 5.0], "bonds_at_the_saddle": "C–H 1.52 Å", "log10_prefactor": 14.2}, {"step": "C2* → 2 C*", "times": "5/6", "note": "Its top isn't a converged saddle, but is held where a learned potential's was.", "rev-vdW-DF2": [0.84, 1.54, -2.5, 0.3, 2.2], "r²SCAN+rVV10": [1.05, 1.76, -4.9, -1.7, 0.6], "optB88-vdW": [0.7, 1.42, -1.2, 1.3, 3.1], "RPBE": [1.04, 1.62, -3.4, -0.4, 1.6], "log10_prefactor": 13.8}, {"step": "CH* + C* → CHC*", "times": "5/3", "rev-vdW-DF2": [-0.58, 0.5, 8.0, 8.8, 9.5], "r²SCAN+rVV10": [-0.63, 0.67, 6.1, 7.3, 8.2], "optB88-vdW": [-0.47, 0.52, 7.8, 8.7, 9.3], "RPBE": [-0.68, 0.53, 7.6, 8.5, 9.2], "bonds_at_the_saddle": "C–C 2.27 Å", "log10_prefactor": 13.2}, {"step": "Cl* + H* → HCl*", "times": "3", "rev-vdW-DF2": [1.24, 1.25, 0.2, 2.6, 4.3], "r²SCAN+rVV10": [1.26, 1.26, 0.0, 2.5, 4.2], "optB88-vdW": [1.28, 1.29, -0.3, 2.2, 4.0], "RPBE": [1.12, 1.13, 1.5, 3.7, 5.2], "bonds_at_the_saddle": "Cl–H 1.31 Å", "log10_prefactor": 13.6}, {"step": "HCl* → HCl(g)", "times": "3", "rev-vdW-DF2": [0.47, 0.47, 9.9, 10.6, 11.1], "r²SCAN+rVV10": [0.51, 0.51, 9.5, 10.3, 10.8], "optB88-vdW": [0.49, 0.49, 9.7, 10.5, 11.0], "RPBE": [0.07, 0.07, 13.0, 13.1, 13.1], "log10_prefactor": 14.8}]}, {"dose": "SiCl4", "sum": "5/3 TiSi(s) + SiCl4(g) → 1/3 Ti5Si4(s) + 4/3 SiCl3*", "steps": [{"step": "SiCl4(g) → SiCl4*", "rev-vdW-DF2": [-0.57, 0.0, 4.8, 4.8, 4.7], "r²SCAN+rVV10": [-0.58, 0.0, 4.8, 4.8, 4.7], "optB88-vdW": [-0.66, 0.0, 4.8, 4.8, 4.7], "RPBE": [0.23, 0.23, -1.1, -0.4, 0.1]}, {"step": "SiCl4* → SiCl3* + Cl*", "rev-vdW-DF2": [-1.75, 0.35, 8.7, 9.4, 9.8], "r²SCAN+rVV10": [-1.56, 0.41, 8.0, 8.8, 9.3], "optB88-vdW": [-1.73, 0.35, 8.7, 9.3, 9.8], "RPBE": [-1.22, 0.51, 6.9, 7.9, 8.6], "bonds_at_the_saddle": "Cl–Si 2.11 Å", "log10_prefactor": 12.4}, {"step": "5 TiSi(s) → Ti5Si4(s) + Si*", "times": "1/3", "reaction_energy_eV": {"rev-vdW-DF2": 0.77, "r²SCAN+rVV10": 0.93, "optB88-vdW": 0.72, "RPBE": 0.78}}, {"step": "Cl* + Si* → SiCl*", "times": "1/3", "rev-vdW-DF2": [0.25, 0.37, 8.4, 9.1, 9.6], "r²SCAN+rVV10": [0.33, 0.5, 7.1, 8.0, 8.7], "optB88-vdW": [0.25, 0.39, 8.2, 9.0, 9.5], "RPBE": [0.32, 0.49, 7.2, 8.1, 8.7], "bonds_at_the_saddle": "Si–Cl 2.63 Å", "log10_prefactor": 12.4}, {"step": "SiCl* + Cl* → SiCl2*", "times": "1/3", "rev-vdW-DF2": [0.0, 0.14, 11.1, 11.4, 11.6], "r²SCAN+rVV10": [-0.02, 0.21, 10.4, 10.8, 11.1], "optB88-vdW": [0.06, 0.17, 10.8, 11.2, 11.4], "RPBE": [0.08, 0.26, 9.9, 10.4, 10.7], "bonds_at_the_saddle": "Cl–Si 2.88 Å", "log10_prefactor": 12.7}, {"step": "SiCl2* + Cl* → SiCl3*", "times": "1/3", "rev-vdW-DF2": [0.13, 0.25, 9.8, 10.2, 10.6], "r²SCAN+rVV10": [0.04, 0.21, 10.2, 10.6, 10.9], "optB88-vdW": [0.14, 0.24, 9.8, 10.3, 10.6], "RPBE": [0.04, 0.15, 10.8, 11.1, 11.3], "bonds_at_the_saddle": "Si–Cl 2.85 Å", "log10_prefactor": 12.4}]}, {"dose": "H2", "sum": "1/3 Ti5Si4(s) + 4/3 SiCl3* + 2/3 CHCHCHC* + 4 H2(g) + 7/6 C2* → 5/3 TiSi(s) + CpH(g) + 4 HCl(g) + Si*", "steps": [{"step": "SiCl3* → SiCl2* + Cl*", "times": "4/3", "rev-vdW-DF2": [-0.13, 0.12, 11.6, 11.8, 12.0], "r²SCAN+rVV10": [-0.04, 0.17, 11.1, 11.4, 11.6], "optB88-vdW": [-0.14, 0.1, 11.8, 12.0, 12.1], "RPBE": [-0.04, 0.12, 11.6, 11.8, 12.0], "bonds_at_the_saddle": "Si–Cl 2.85 Å", "log10_prefactor": 12.9}, {"step": "SiCl2* → SiCl* + Cl*", "times": "4/3", "rev-vdW-DF2": [0.0, 0.14, 11.4, 11.7, 11.8], "r²SCAN+rVV10": [0.02, 0.24, 10.4, 10.8, 11.1], "optB88-vdW": [-0.06, 0.11, 11.8, 12.0, 12.1], "RPBE": [-0.08, 0.17, 11.1, 11.4, 11.6], "bonds_at_the_saddle": "Cl–Si 2.88 Å", "log10_prefactor": 12.9}, {"step": "H2(g) → H2*", "times": "4", "rev-vdW-DF2": [-0.38, 0.0, 5.8, 5.7, 5.7], "r²SCAN+rVV10": [-0.42, 0.0, 5.8, 5.7, 5.7], "optB88-vdW": [-0.36, 0.0, 5.8, 5.7, 5.7], "RPBE": [-0.17, 0.0, 5.1, 5.0, 5.0]}, {"step": "SiCl* → Cl* + Si*", "times": "4/3", "rev-vdW-DF2": [-0.25, 0.12, 11.6, 11.8, 12.0], "r²SCAN+rVV10": [-0.33, 0.16, 11.2, 11.5, 11.7], "optB88-vdW": [-0.25, 0.14, 11.4, 11.7, 11.8], "RPBE": [-0.32, 0.16, 11.2, 11.5, 11.7], "bonds_at_the_saddle": "Si–Cl 2.63 Å", "log10_prefactor": 12.9}, {"step": "Ti5Si4(s) + Si* → 5 TiSi(s)", "times": "1/3", "reaction_energy_eV": {"rev-vdW-DF2": -0.77, "r²SCAN+rVV10": -0.93, "optB88-vdW": -0.72, "RPBE": -0.78}}, {"step": "H2* → 2 H*", "times": "4", "rev-vdW-DF2": [-0.11, 0.64, 7.4, 8.4, 9.1], "r²SCAN+rVV10": [-0.14, 0.65, 7.3, 8.3, 9.0], "optB88-vdW": [-0.07, 0.67, 7.1, 8.1, 8.8], "RPBE": [0.01, 0.71, 6.7, 7.8, 8.6], "bonds_at_the_saddle": "H–H 1.36 Å", "log10_prefactor": 14.0}, {"step": "C2* + H* → CHC*", "times": "7/6", "rev-vdW-DF2": [-0.46, 0.67, 6.3, 7.5, 8.4], "r²SCAN+rVV10": [-0.48, 0.72, 5.8, 7.1, 8.0], "optB88-vdW": [-0.48, 0.71, 5.9, 7.2, 8.1], "RPBE": [-0.57, 0.64, 6.6, 7.7, 8.6], "bonds_at_the_saddle": "C–H 1.52 Å", "log10_prefactor": 13.4}, {"step": "CHC* → CH* + C*", "times": "5/6", "rev-vdW-DF2": [0.58, 1.08, 2.7, 4.5, 5.9], "r²SCAN+rVV10": [0.63, 1.3, 0.2, 2.5, 4.2], "optB88-vdW": [0.47, 0.99, 3.6, 5.3, 6.5], "RPBE": [0.68, 1.21, 1.2, 3.4, 4.9], "bonds_at_the_saddle": "C–C 2.27 Å", "log10_prefactor": 14.0}, {"step": "Cl* + H* → HCl*", "times": "4", "values": "as above"}, {"step": "HCl* → HCl(g)", "times": "4", "values": "as above"}, {"step": "C* + H* → CH*", "times": "5/6", "rev-vdW-DF2": [-0.73, 0.72, 5.9, 7.2, 8.1], "r²SCAN+rVV10": [-0.9, 0.68, 6.3, 7.5, 8.4], "optB88-vdW": [-0.7, 0.8, 5.0, 6.5, 7.5], "RPBE": [-0.94, 0.58, 7.3, 8.4, 9.1], "bonds_at_the_saddle": "C–H 1.68 Å", "log10_prefactor": 13.5}, {"step": "CHC* + CH* → CHCHC*", "times": "1/3", "rev-vdW-DF2": [-0.64, 0.76, 4.7, 6.1, 7.1], "r²SCAN+rVV10": [-0.58, 0.85, 3.7, 5.3, 6.4], "optB88-vdW": [-0.61, 0.78, 4.5, 6.0, 7.0], "RPBE": [-0.66, 0.73, 5.1, 6.4, 7.4], "bonds_at_the_saddle": "C–C 2.10 Å", "log10_prefactor": 12.8}, {"step": "CHCHC* + CH* → CHCHCHC*", "times": "1/3", "rev-vdW-DF2": [-0.58, 1.09, 0.9, 3.0, 4.5], "r²SCAN+rVV10": [-0.54, 1.25, -0.7, 1.7, 3.3], "optB88-vdW": [-0.54, 1.08, 1.0, 3.1, 4.5], "RPBE": [-0.61, 1.11, 0.7, 2.8, 4.3], "bonds_at_the_saddle": "C–C 2.14 Å", "log10_prefactor": 12.6}, {"step": "CHCHCHC* + CH* → CHCHCHCHC*", "rev-vdW-DF2": [0.0, 1.21, 0.1, 2.4, 3.9], "r²SCAN+rVV10": [0.05, 1.28, -0.7, 1.7, 3.4], "optB88-vdW": [-0.01, 1.22, 0.0, 2.2, 3.8], "RPBE": [-0.06, 1.22, 0.0, 2.3, 3.9], "bonds_at_the_saddle": "C–C 2.21 Å", "log10_prefactor": 13.0}, {"step": "CHCHCHCHC* → cyclo[CCHCHCHCH]*", "rev-vdW-DF2": [-0.34, 1.39, -1.5, 1.1, 2.9], "r²SCAN+rVV10": [-0.31, 1.47, -2.4, 0.3, 2.2], "optB88-vdW": [-0.35, 1.37, -1.4, 1.2, 3.0], "RPBE": [-0.53, 1.29, -0.5, 1.9, 3.6], "bonds_at_the_saddle": "C–C 2.02 Å", "log10_prefactor": 13.2}, {"step": "cyclo[CCHCHCHCH]* + H* → (Cp)*", "rev-vdW-DF2": [0.05, 1.45, -1.5, 1.1, 3.0], "r²SCAN+rVV10": [0.07, 1.58, -2.9, 0.0, 2.0], "optB88-vdW": [-0.05, 1.52, -2.2, 0.6, 2.5], "RPBE": [-0.29, 1.44, -1.4, 1.2, 3.1], "bonds_at_the_saddle": "C–H 1.61 Å", "log10_prefactor": 13.9}, {"step": "(Cp)* + H* → CpH*", "rev-vdW-DF2": [0.67, 1.0, 1.7, 3.7, 5.0], "r²SCAN+rVV10": [0.67, 1.04, 1.2, 3.3, 4.7], "optB88-vdW": [0.71, 1.01, 1.6, 3.6, 5.0], "RPBE": [0.75, 0.92, 2.5, 4.3, 5.6], "bonds_at_the_saddle": "C–H 1.13 Å", "log10_prefactor": 12.4}, {"step": "CpH* → CpH(g)", "rev-vdW-DF2": [0.98, 0.98, 7.9, 9.6, 10.8], "r²SCAN+rVV10": [0.99, 0.99, 7.7, 9.5, 10.6], "optB88-vdW": [0.93, 0.93, 8.4, 10.0, 11.1], "RPBE": [-0.28, 0.0, 13.0, 13.1, 13.1], "log10_prefactor": 18.2}]}]}, "competing_reactions": {"fastest_steps_of_each_reactant_and_ligand": {"TiCpCl3*": [{"step": "TiCpCl3* → TiCpCl2* + Cl*", "values": "as above"}, {"step": "TiCpCl3* + Si* → TiCpCl2* + SiCl*", "note": "Its top is the highest of several saddles.", "rev-vdW-DF2": [-0.27, 0.59, 6.0, 7.1, 7.9], "r²SCAN+rVV10": [-0.18, 0.65, 5.4, 6.6, 7.5], "optB88-vdW": [-0.21, 0.63, 5.6, 6.8, 7.6], "RPBE": [-0.2, 0.55, 6.5, 7.5, 8.2], "bonds_at_the_saddle": "Ti–Cl 2.98 Å, Cl–Si 2.25 Å", "log10_prefactor": 12.3}, {"step": "TiCpCl3* → TiCl3* + (Cp)*", "note": "Its top is the highest of several saddles.", "rev-vdW-DF2": [-0.35, 0.77, 5.2, 6.6, 7.6], "r²SCAN+rVV10": [-0.28, 0.85, 4.4, 6.0, 7.0], "optB88-vdW": [-0.29, 0.79, 5.1, 6.5, 7.5], "RPBE": [-0.33, 0.88, 4.1, 5.7, 6.8], "bonds_at_the_saddle": "Ti–C 2.28 Å", "log10_prefactor": 13.4}, {"step": "TiCpCl3* → TiCpCl3(g)", "rev-vdW-DF2": [2.08, 2.08, -3.1, 0.6, 3.1], "r²SCAN+rVV10": [2.08, 2.08, -3.1, 0.5, 3.1], "optB88-vdW": [2.16, 2.16, -4.0, -0.1, 2.5], "RPBE": [0.28, 0.28, 13.0, 13.1, 13.1], "log10_prefactor": 18.9}], "SiCl4*": [{"step": "SiCl4* → SiCl4(g)", "rev-vdW-DF2": [0.57, 0.57, 10.4, 11.2, 11.8], "r²SCAN+rVV10": [0.58, 0.58, 10.2, 11.1, 11.7], "optB88-vdW": [0.66, 0.66, 9.4, 10.4, 11.1], "RPBE": [-0.23, 0.0, 13.0, 13.1, 13.1], "log10_prefactor": 16.2}, {"step": "SiCl4* → SiCl3* + Cl*", "values": "as above"}], "H2*": [{"step": "H2* → H2(g)", "rev-vdW-DF2": [0.38, 0.38, 11.3, 11.9, 12.2], "r²SCAN+rVV10": [0.42, 0.42, 10.9, 11.5, 12.0], "optB88-vdW": [0.36, 0.36, 11.6, 12.1, 12.4], "RPBE": [0.17, 0.17, 13.0, 13.1, 13.1], "log10_prefactor": 15.2}, {"step": "H2* → 2 H*", "values": "as above"}, {"step": "H2* + Cl* → HCl* + H*", "rev-vdW-DF2": [1.13, 1.37, -1.1, 1.2, 2.9], "r²SCAN+rVV10": [1.12, 1.4, -1.4, 1.0, 2.7], "optB88-vdW": [1.22, 1.46, -2.0, 0.5, 2.2], "RPBE": [1.14, 1.39, -1.4, 1.0, 2.7], "bonds_at_the_saddle": "H–H 1.10 Å, H–Cl 1.50 Å", "log10_prefactor": 13.3}], "(Cp)*": [{"step": "(Cp)* → cyclo[CCHCHCHCH]* + H*", "rev-vdW-DF2": [-0.05, 1.41, -0.4, 1.9, 3.5], "r²SCAN+rVV10": [-0.07, 1.51, -1.5, 1.0, 2.7], "optB88-vdW": [0.05, 1.56, -2.0, 0.5, 2.4], "RPBE": [0.29, 1.73, -3.8, -0.9, 1.1], "bonds_at_the_saddle": "C–H 1.61 Å", "log10_prefactor": 14.3}]}, "the_precursor_alone": {"about": "One dose and purge of the precursor on the clean face at 400 °C, in rev-vdW-DF2's simulation.", "gases_given_off_less_taken_up_per_nm2": {"TiCpCl3(g)": -3.3, "TiCl4(g)": 2.5, "H2(g)": 2.3, "C2H2(g)": 0.13, "HCl(g)": 0.028}, "left_on_each_nm2": {"CHCHCHC*": 3.2, "CHCHC*": 0.77, "C2*": 0.32, "Si*": 0.13, "Ti(cyclo[CCHCHCHCH])*": 0.11}, "one_of_its_routes": "TiSi(s) + TiCpCl3(g) → 1/4 Ti5Si4(s) + 3/4 TiCl4(g) + CHCHCHC* + 1/3 CHCHC* + 2/3 H2(g)", "steps": [{"step": "TiCpCl3(g) → TiCpCl3*", "values": "as above"}, {"step": "TiCpCl3* → TiCpCl2* + Cl*", "times": "1/4", "values": "as above"}, {"step": "TiCpCl3* → Ti(cyclo[CCHCHCHCH])Cl3* + H*", "times": "3/4", "rev-vdW-DF2": [-0.32, 1.13, 2.3, 4.2, 5.5], "r²SCAN+rVV10": [-0.22, 1.12, 2.5, 4.3, 5.6], "optB88-vdW": [-0.17, 1.18, 1.8, 3.7, 5.1], "RPBE": [0.26, 1.19, 1.7, 3.6, 5.0], "bonds_at_the_saddle": "C–H 1.63 Å", "log10_prefactor": 14.1}, {"step": "Ti(cyclo[CCHCHCHCH])Cl3* → TiCl3* + cyclo[CCHCHCHCH]*", "times": "3/4", "rev-vdW-DF2": [-0.08, 0.18, 10.9, 11.3, 11.5], "r²SCAN+rVV10": [-0.13, 0.18, 11.0, 11.4, 11.6], "optB88-vdW": [-0.07, 0.15, 11.3, 11.6, 11.8], "RPBE": [-0.3, 0.02, 12.7, 12.7, 12.8], "bonds_at_the_saddle": "Ti–C 3.80 Å", "log10_prefactor": 12.9}, {"step": "TiCpCl2* → TiCpCl* + Cl*", "times": "1/4", "values": "as above"}, {"step": "TiCpCl* → Ti(Cp)* + Cl*", "times": "1/4", "values": "as above"}, {"step": "Ti(Cp)* → Ti(cyclo[CCHCHCHCH])* + H*", "times": "1/4", "values": "as above"}, {"step": "Ti(cyclo[CCHCHCHCH])* → Ti* + cyclo[CCHCHCHCH]*", "times": "1/4", "values": "as above"}, {"step": "cyclo[CCHCHCHCH]* → CHCHCHCHC*", "values": "as above"}, {"step": "CHCHCHCHC* → CHCHCHC* + CH*", "values": "as above"}, {"step": "TiCl3* + Cl* → TiCl4*", "times": "3/4", "rev-vdW-DF2": [0.14, 0.43, 7.5, 8.3, 8.9], "r²SCAN+rVV10": [0.16, 0.44, 7.4, 8.2, 8.8], "optB88-vdW": [0.16, 0.42, 7.6, 8.4, 8.9], "RPBE": [0.27, 0.58, 5.9, 7.0, 7.7], "bonds_at_the_saddle": "Ti–Cl 2.88 Å", "log10_prefactor": 12.1}, {"step": "TiCl4* → TiCl4(g)", "times": "3/4", "rev-vdW-DF2": [2.41, 2.41, -7.5, -3.2, -0.2], "r²SCAN+rVV10": [2.46, 2.46, -8.0, -3.6, -0.6], "optB88-vdW": [2.43, 2.43, -7.7, -3.4, -0.4], "RPBE": [0.79, 0.79, 9.8, 11.0, 11.9], "log10_prefactor": 18.0}, {"step": "CH* → C* + H*", "times": "1/3", "rev-vdW-DF2": [0.73, 1.45, -1.3, 1.2, 3.0], "r²SCAN+rVV10": [0.9, 1.58, -2.7, 0.0, 2.0], "optB88-vdW": [0.7, 1.51, -1.9, 0.7, 2.6], "RPBE": [0.94, 1.52, -2.1, 0.6, 2.4], "bonds_at_the_saddle": "C–H 1.68 Å", "log10_prefactor": 14.0}, {"step": "CH* + C* → CHC*", "times": "1/3", "values": "as above"}, {"step": "CHC* + CH* → CHCHC*", "times": "1/3", "values": "as above"}, {"step": "2 H* → H2*", "times": "2/3", "rev-vdW-DF2": [0.11, 0.74, 6.3, 7.6, 8.5], "r²SCAN+rVV10": [0.14, 0.79, 5.8, 7.2, 8.2], "optB88-vdW": [0.07, 0.74, 6.3, 7.6, 8.6], "RPBE": [-0.01, 0.69, 6.8, 8.0, 8.9], "bonds_at_the_saddle": "H–H 1.36 Å", "log10_prefactor": 14.1}, {"step": "H2* → H2(g)", "times": "2/3", "values": "as above"}, {"step": "Ti* → Ti(s)", "times": "1/4", "values": "as above"}, {"step": "5 TiSi(s) → Ti5Si4(s) + Si*", "times": "1/5", "values": "as above"}, {"step": "1/2 Ti(s) + Si* → 1/2 TiSi2(s)", "times": "1/2", "reaction_energy_eV": {"rev-vdW-DF2": -1.04, "r²SCAN+rVV10": -1.15, "optB88-vdW": -0.98, "RPBE": -1.05}}, {"step": "5/6 TiSi2(s) → 1/6 Ti5Si4(s) + Si*", "times": "3/10", "reaction_energy_eV": {"rev-vdW-DF2": 0.4, "r²SCAN+rVV10": 0.43, "optB88-vdW": 0.32, "RPBE": 0.41}}]}, "by_thermodynamics": {"about": "Each reactant's most favourable overall reaction by itself or with the film, whatever its rate, among the calculated solids and this network's gases, by rev-vdW-DF2's free energy at 300 °C.", "TiCpCl3": {"reaction": "19/2 TiSi(s) + TiCpCl3(g) → 19/4 TiSi2(s) + 5 TiC(s) + 3/4 TiCl4(g) + 5/2 H2(g)", "electronic energy, and free energy at 200, 300 and 400 °C with each gas at 1 bar, in eV": {"rev-vdW-DF2": [-2.34, -4.24, -4.49, -4.74], "r²SCAN+rVV10": [-2.04, -3.94, -4.19, -4.45], "optB88-vdW": [-2.19, -4.09, -4.34, -4.6], "RPBE": [-0.49, -2.38, -2.64, -2.89]}, "agreement": "The functionals agree on the sign at 300 °C, where they differ by up to 1.85 eV, or 47% of its mean size."}, "SiCl4": {"reaction": "3 TiSi(s) + SiCl4(g) → 2 TiSi2(s) + TiCl4(g)", "electronic energy, and free energy at 200, 300 and 400 °C with each gas at 1 bar, in eV": {"rev-vdW-DF2": [-0.53, -0.69, -0.72, -0.76], "r²SCAN+rVV10": [-0.3, -0.46, -0.49, -0.52], "optB88-vdW": [-0.42, -0.58, -0.61, -0.64], "RPBE": [-0.58, -0.74, -0.77, -0.81]}, "agreement": "The functionals agree on the sign at 300 °C, where they differ by up to 0.28 eV, or 43% of its mean size."}, "H2": "none"}, "decomposition_in_the_gas": {"method": "Single points in Gaussian bases in our DFT code, on PBE0-D3(BJ) structures, for the single steps that a search with the learned potential OrbMol-v2 found likeliest. Saddles have transition-state theory's rates, and bonds that break without one a ceiling, from rejoining at every collision. The rates are for 10 Pa of the vapour in 100 Pa of N2, and are forward ones alone, so less is lost where the products rejoin. Surfaces, chains and routes of several steps aren't counted, and can be far faster. Against 5 measured rates of silanes' and aluminium alkyls' eliminations at high pressure, the rates were off by a mean factor of 18.1 in ωB97M-V, 19.8 in PBE0-D3(BJ) and 86.0 in r²SCAN-D4. As free-energy barriers, in ωB97M-V, 8 differences between them of over 0.2 eV (0.68 on average) were 29% off, and 100% had the right sign. So ωB97M-V missed our pass mark (tenfold, with differences under 50% off and 85% right in sign). No transition metal's rate was checked, nor the slowing at low pressure. These rates aren't in the simulation.", "TiCpCl3": {"fastest_at_400_°C": "TiCpCl3 → TiCl3 + Cp", "doubts": ["Some of these results are doubtful; see the notes after them."], "log10 of a ceiling on the calculated channels' forward rate per second at 200, 300 and 400 °C": {"ωB97M-V": [-12.3, -6.8, -3.0], "PBE0-D3(BJ)": [-13.6, -7.9, -3.9], "r²SCAN-D4": [-15.0, -9.1, -4.9], "ωB97M(2)": [-17.0, -10.7, -6.3], "CCSD(T)": [-16.8, -10.5, -6.1]}, "notes_on_the_results": {"doubts": ["ωB97M-V's energy of TiCpCl3 → TiCl3 + Cp is 40 kJ/mol below CCSD(T)'s 346 (both electronic), so the main value is unsure."]}}, "SiCl4": {"fastest_at_400_°C": "SiCl4 → SiCl3 + Cl", "log10 of a ceiling on the calculated channels' forward rate per second at 200, 300 and 400 °C": {"ωB97M-V": [-33.7, -25.2, -19.3], "PBE0-D3(BJ)": [-31.8, -23.6, -18.0], "r²SCAN-D4": [-31.6, -23.5, -17.9], "ωB97M(2)": [-33.3, -24.9, -19.1], "CCSD(T)": [-32.7, -24.4, -18.6]}}, "H2": {"fastest_at_400_°C": "H2 → 2 H", "log10 of a ceiling on the calculated channels' forward rate per second at 200, 300 and 400 °C": {"ωB97M-V": [-39.8, -31.6, -25.8], "PBE0-D3(BJ)": [-38.0, -30.1, -24.5], "r²SCAN-D4": [-39.4, -31.3, -25.6], "ωB97M(2)": [-39.8, -31.6, -25.8], "CCSD(T)": [-40.2, -31.9, -26.1]}}}}, "simulated_growth": {"about": "Simulated every 25 °C. Growth is the metal's atoms a nm² in the last cycle, and counts from 0.15. It's unlimited, as in chemical vapour deposition, if it's over 30 or if a dose of the precursor by itself still deposits over a quarter as much after 200 to 1,900 s of it, on the shared steps, which lack any traps or routes that this cycle's add. That deposit may then still be changing, by tenfold or more. What one reactant deposits otherwise is named at about that share, and etching is a net loss of the metal. Such rates assume an endless supply of gas. Self-limited growth needn't be saturated, since the cycle may clear the residues that stop a reactant by itself. A window is where growth is self-limited, the metal's share of the deposit is within 9 at.% of the film's, the precursor doesn't go on depositing with its residues, and no foreign solid is named. One is named only if it's favoured at the end of every dose (in unlimited growth, of the precursor's), among the elements and the incomplete set of compounds, nearly all binary, that were calculated. The face also has to hold over one atom a nm² of each of its foreign elements, even if only in whole ligands, so a solid may be favoured within a window too. Of several, the one that gains most for each of its atoms is named, though another may be more stable. Where the cycles swing, and no solid passes that test in all of them, one that passes it in over half of them is named. All four functionals put every checked deposition from a halide, a carbonyl or RuO4 too far uphill, by about half of its enthalpy's mean size, so a lack of growth, or etching, may be false even where they agree.", "doubt": "At 475 to 500 °C in r²SCAN+rVV10 the deposit's ratio of Si to Ti is over an eighth off 1, so some or all of it is another silicide or the metal, though it counts as TiSi. The precursor's carbon has no sink in the model's main runs, so any that stays shuts the face, and limits the growth by assumption. A lack of deposition by the precursor alone, or a window's upper end, is therefore no sign that it's stable. In the other limit, if its carbon can also become graphite with no barrier, which may be too easy, the precursor alone first goes on depositing at 350 °C in rev-vdW-DF2. Only bare C atoms and chains become graphite, so any other fragments can jam the face, and delay that by over 100 K. At 375 to 400 °C in rev-vdW-DF2; 400 °C in r²SCAN+rVV10; 400 °C in optB88-vdW the cycles don't settle, but swing, and their mean is given. Such swings need the model's uniform layer, and may not be real.", "rev-vdW-DF2": {"outcomes": {"50 to 75 °C": "no growth of TiSi, with solid TiCl3 favoured", "100 to 225 °C": "no growth of TiSi, with solid TiC favoured", "250 to 275 °C": "no growth of TiSi, with solid C favoured", "300 °C": "no growth of TiSi, with solid SiC favoured", "325 °C": "no growth of TiSi, with solid C favoured", "350 to 400 °C": "no growth of TiSi, with solid TiC favoured", "425 °C": "no growth of TiSi, with solid TiC favoured; a dose converts or removes nearly all of the main solid within reach, so the amounts may depend on that assumed depth", "450 to 500 °C": "etching, with solid TiC favoured", "525 to 650 °C": "etching; a dose converts or removes nearly all of the main solid within reach, so the amounts may depend on that assumed depth"}, "°C": [100, 150, 200, 250, 300, 350, 400], "Ti in a cycle": [0, 0, 0, 0, 0.0073, 0.0097, 0.068], "Si in a cycle": [0, 0, 0, 0, 0.015, 0.018, 0.066], "Ti from the precursor alone, with no sink for its carbon": [0, 0, 0, 0, 0, 0, 0], "Ti from the precursor alone, if its residues can form solids, and its carbon graphite, with no barrier": [0, 0, 0, 0, 0.037, 0.47, 1.5], "where_the_layer_swings_from_cycle_to_cycle_so_that_the_last_ones'_mean_is_given": "375 to 425 °C", "C left in broken ligands by its first dose": [0, 0.08, 1.9, 6.8, 8.7, 14, 16], "at_400_°C_where_the_cycles_give_no_growth": {"left_on_each_nm2": {"C2*": 3.8, "Si*": 0.89}}}, "r²SCAN+rVV10": {"outcomes": {"50 to 100 °C": "no growth of TiSi, with solid TiCl3 favoured", "125 to 275 °C": "no growth of TiSi, with solid TiC favoured", "300 to 350 °C": "no growth of TiSi, with solid SiC favoured", "375 to 425 °C": "self-limited growth, with solid TiC favoured", "450 °C": "self-limited growth, with solid TiC favoured; a dose converts or removes nearly all of the main solid within reach, so the amounts may depend on that assumed depth", "475 to 500 °C": "self-limited growth", "525 to 575 °C": "etching", "600 to 650 °C": "etching; a dose converts or removes nearly all of the main solid within reach, so the amounts may depend on that assumed depth"}, "°C": [100, 150, 200, 250, 300, 350, 400], "Ti in a cycle": [0, 0, 0, 0, 0, 0.046, 0.37], "Si in a cycle": [0, 0, 0, 0, 0, 0.054, 0.37], "Ti from the precursor alone, with no sink for its carbon": [0, 0, 0, 0, 0.0075, 0, 0], "Ti from the precursor alone, if its residues can form solids, and its carbon graphite, with no barrier": [0, 0, 0, 0, 0, 0.081, 0.84], "where_the_layer_swings_from_cycle_to_cycle_so_that_the_last_ones'_mean_is_given": "275 and 400 to 425 °C", "C left in broken ligands by its first dose": [0.054, 0.37, 3.9, 6.7, 7.2, 9.2, 14], "at_350_°C_where_the_cycles_give_no_growth": {"left_on_each_nm2": {"Si*": 11, "C2*": 1.2, "CHCHCHC*": 0.71, "CHCHC*": 0.13}, "most_limiting_step": "Ti(cyclo[CCHCHCHCH])* → Ti* + cyclo[CCHCHCHCH]*, in the dose and purge of TiCpCl3. Its barrier on the bare face is 1.60 eV. Made ten times faster both ways, it raises the growth a few cycles later from 0.046 to 0.16, the most of 34 tried that pile up no residue. Over the last 20 of 200 more cycles the mean growth is 0.16 with that haste, and 0.046 without. It makes a bare adatom, which real growth may not need."}}, "optB88-vdW": {"outcomes": {"50 °C": "no growth of TiSi, with solid TiCl3 favoured", "75 to 225 °C": "no growth of TiSi, with solid TiC favoured", "250 to 300 °C": "no growth of TiSi, with solid C favoured", "325 to 350 °C": "no growth of TiSi, with solid TiC favoured", "375 to 400 °C": "no growth of TiSi, with solid TiC favoured; a dose converts or removes nearly all of the main solid within reach, so the amounts may depend on that assumed depth", "425 °C": "etching, with solid TiC favoured; a dose converts or removes nearly all of the main solid within reach, so the amounts may depend on that assumed depth", "450 °C": "etching, with solid TiC favoured", "475 °C": "etching, with solid TiC favoured; a dose converts or removes nearly all of the main solid within reach, so the amounts may depend on that assumed depth", "500 to 650 °C": "etching; a dose converts or removes nearly all of the main solid within reach, so the amounts may depend on that assumed depth"}, "°C": [100, 150, 200, 250, 300, 350, 400], "Ti in a cycle": [0, 0, 0, 0, 0, 0, -0.063], "Si in a cycle": [0, 0, 0, 0, 0, 0, -0.063], "Ti from the precursor alone, with no sink for its carbon": [0, 0, 0, 0, 0.023, 0, 0.0075], "Ti from the precursor alone, if its residues can form solids, and its carbon graphite, with no barrier": [0, 0, 0, 0, 0.023, 0.29, 1.5], "where_the_layer_swings_from_cycle_to_cycle_so_that_the_last_ones'_mean_is_given": "400 °C", "C left in broken ligands by its first dose": [0, 0.12, 2.3, 6.8, 7.7, 11, 15], "at_400_°C_where_the_cycles_give_no_growth": {"left_on_each_nm2": {"C2*": 3.8, "Si*": 0.89, "Cl*": 0.055}}}, "RPBE": {"outcomes": {"50 to 100 °C": "no growth of TiSi", "125 to 300 °C": "no growth of TiSi, with solid TiC favoured", "325 to 650 °C": "no growth of TiSi"}, "°C": [100, 150, 200, 250, 300, 350, 400], "Ti in a cycle": [0, 0, 0, 0, 0.0069, 0.014, 0.02], "Si in a cycle": [0, 0, 0, 0, 0, 0, 0.0066], "Ti from the precursor alone, with no sink for its carbon": [0, 0, 0, 0, 0, 0.014, 0.0083], "Ti from the precursor alone, if its residues can form solids, and its carbon graphite, with no barrier": [0, 0, 0, 0, 0, 0.018, 0.024], "C left in broken ligands by its first dose": [0, 0, 0, 0.02, 0.17, 0.34, 0.42], "at_400_°C_where_the_cycles_give_no_growth": {"left_on_each_nm2": {}, "most_limiting_step": "None was confirmed. Making TiCl3* + Cl* → TiCl4* ten times faster both ways raises the growth a few cycles later from 0.02 to 0.07, the most of 27 tried that pile up no residue, but that gain fades. Over the last 20 of 200 more cycles the mean growth is 0.0082 with that haste, and 0.011 without. No other step was followed so long."}}, "rev-vdW-DF2, if every adsorbate crowds every other": {"50 °C": "no growth of TiSi, with solid TiCl3 favoured", "75 °C": "no growth of TiSi", "100 to 225 °C": "no growth of TiSi, with solid TiC favoured", "250 to 325 °C": "no growth of TiSi, with solid C favoured", "350 to 450 °C": "no growth of TiSi, with solid TiC favoured", "475 to 500 °C": "self-limited growth, with solid TiC favoured", "525 °C": "self-limited growth", "550 °C": "self-limited growth; a dose converts or removes nearly all of the main solid within reach, so the amounts may depend on that assumed depth", "575 to 650 °C": "self-limited growth; a dose converts or removes nearly all of the main solid within reach, so the amounts may depend on that assumed depth; the precursor by itself deposits more if its residues can form TiC"}, "rev-vdW-DF2, if a metal atom can join or leave the film with one halogen, as at a kink": {"50 to 75 °C": "no growth of TiSi, with solid TiCl3 favoured", "100 to 200 °C": "no growth of TiSi, with solid TiC favoured", "225 to 250 °C": "no growth of TiSi, with solid C favoured", "275 to 300 °C": "no growth of TiSi, with solid SiC favoured", "325 to 350 °C": "no growth of TiSi, with solid C favoured", "375 to 400 °C": "etching, with solid TiC favoured", "425 to 475 °C": "etching, with solid TiC favoured; a dose converts or removes nearly all of the main solid within reach, so the amounts may depend on that assumed depth", "500 °C": "etching, with solid C favoured; a dose converts or removes nearly all of the main solid within reach, so the amounts may depend on that assumed depth", "525 to 650 °C": "etching; a dose converts or removes nearly all of the main solid within reach, so the amounts may depend on that assumed depth"}}, "one_simulated_cycle": {"about": "The mean of the last 34 of the 100 cycles, which swing, of rev-vdW-DF2's simulation at 400 °C, on each nm². Only the largest amounts are given.", "doses": [{"dose": "TiCpCl3", "gases_given_off_less_taken_up": {"TiCpCl3(g)": -0.29, "TiCl4(g)": 0.22, "C2H2(g)": 0.033}, "left_after_its_purge": {"C2*": 3.6, "Si*": 0.83, "CHCHCHC*": 0.37, "CHCHC*": 0.24}, "change_in_solids": {"TiSi(s)": 0.027}}, {"dose": "SiCl4", "gases_given_off_less_taken_up": {"SiCl4(g)": -3.4, "SiCl2(g)": 3.2, "SiHCl3(g)": 0.095, "C2H2(g)": 0.032, "HCl(g)": 0.0097, "TiCpCl3(g)": 0.006}, "left_after_its_purge": {"C2*": 3.7, "SiCl3*": 2.3, "CHCHCHC*": 0.32, "CHCHC*": 0.23}, "change_in_solids": {"TiSi(s)": -6.5, "Ti5Si4(s)": 1.3, "TiSi2(s)": -0.034}}, {"dose": "H2", "gases_given_off_less_taken_up": {"HCl(g)": 6.7, "H2(g)": -4.6, "CH4(g)": 0.62, "C2H4(g)": 0.22, "SiHCl3(g)": 0.073, "C2H2(g)": 0.064, "CpH(g)": 0.025}, "left_after_its_purge": {"C2*": 3.8, "Si*": 0.89}, "change_in_solids": {"TiSi(s)": 6.5, "Ti5Si4(s)": -1.3, "TiSi2(s)": 0.035}}]}, "simulated_window_up_to_400_°C": {"rev-vdW-DF2": "none", "r²SCAN+rVV10": "none", "optB88-vdW": "none", "RPBE": "none", "agreement": "No functional has one.", "rev-vdW-DF2, if every adsorbate crowds every other": "none", "rev-vdW-DF2, if a metal atom can join or leave the film with one halogen, as at a kink": "none", "self-limited growth, without the window's other conditions": {"rev-vdW-DF2": "none", "r²SCAN+rVV10": "375 to 400 °C", "optB88-vdW": "none", "RPBE": "none"}}}